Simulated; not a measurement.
{"formula": "Mg4NiCu3", "space_group": "P4/mmm", "property": "Bader charges", "method": {"name": "r²SCAN, with Bader's analysis of the density", "program": "our DFT code", "known_error": "In our tests on over 100 crystals, our DFT code's and VASP's mean charges of an element differed by 0.01 e in the median, and by about 0.3 e at most, in perchlorates, where our DFT code's match a calculation with all the electrons."}, "notes": ["Sites are numbered by element in the order of the structure's list, and are given only where an element's atoms differ by 0.05 e or more.", "A Bader charge is not an oxidation state: in a salt it's usually smaller, and in an alloy it also counts how the atoms share the space.", "Our own script averages the atoms' charges, and gives any maximum of the density on a bond between two like atoms of a non-metal or metalloid to those atoms.", "Electrons between the atoms, as in an electride, count as an atom's unless the density has a maximum there."], "structure": {"cell": {"a": 4.361, "c": 6.22}, "sites": [["Mg", "4i", 0, 0.5, 0.2448], ["Ni", "1a", 0, 0, 0], ["Cu", "1b", 0, 0, 0.5], ["Cu", "1c", 0.5, 0.5, 0], ["Cu", "1d", 0.5, 0.5, 0.5]], "relaxed_in": "r²SCAN", "starting_structure": "a calculated one from the Alexandria database"}, "values": {"mean_charges_e": {"Mg": 1.56, "Ni": -1.73, "Cu": -1.5}, "charges_of_unlike_sites_e": {"Cu1": -1.47, "Cu2": -1.53, "Cu3": -1.49}, "mean_basin_volumes_Å3": {"Mg": 5.7, "Ni": 24.3, "Cu": 23.7}}, "ground_state": {"method": "r²SCAN", "program": "our DFT code", "energy_above_hull_meV_per_atom": 60, "magnetic_order": "none"}, "run_times": {"this_property": ["Our DFT code, r²SCAN single point with Bader charges (8 atoms, 720 k-points): 21 s on 4 vCPUs (AMD EPYC)."]}}